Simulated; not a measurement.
{"property": "core-level binding energies and their shifts (XPS)", "surface": "bare monoclinic ZrO₂(-111)", "species": "SiMe3(OMe) (methoxytrimethylsilane), after a reaction on the surface. It is split into C3H9Si (bonded to the surface's O) and CH3O (bonded to the surface's Zr). Within the adsorbate 1 Si–O bond opened.", "structure_from": "r²SCAN+rVV10 in our DFT code relaxed it, after a search with a learned potential. That search was for the whole adsorbate and met this product on the way, so other products may lie lower, and the barrier to it wasn't calculated. In that functional it lies at -2.27 eV from the clean slab and the free adsorbate.", "series": ["Core levels of the products of the adsorption of trimethylsilyl compounds, Me3SiX, on bare monoclinic ZrO₂(-111), changing the group X", "Core levels of the products of the adsorption of SiMe3(OMe) on bare oxides, changing the oxide"], "slab": "The slab was cut from the bulk crystal, with 3 trilayers, of which the lowest is held. Its back is bare and relaxed. Here its cell has 73 O, 36 Zr, Si, 4 C and 12 H in all, on 1.33 nm², which makes 0.75 of the added species per nm².", "definition": "A binding energy is the energy that takes one electron out of that atom's core shell, with the other electrons relaxed and the nuclei held, as in the main line of an X-ray photoelectron spectrum (XPS). It counts from the clean face's vacuum level, with the substrate's own lines held where they are on the clean face, as spectra are aligned in practice. A measured spectrum counts from the sample's Fermi level, and so lies several eV lower, so it's the distances between the lines here, the substrate's included, that compare with one. A shift is this line less the other, so that a positive one is a higher binding energy. Its initial-state part is the change in the depth of the shell's Kohn–Sham level without a hole, and its final-state part is the rest, which is negative where the hole is better screened. Satellites, multiplets and vibrations are left out.", "method": "Plane-wave PAW DFT in VASP 6.6.1, in r²SCAN, HSE06 and PBEsol, all on that one structure, with a cutoff of 450 eV, real-space projectors, Gaussian smearing of 0.05 eV, the Γ point, and the Coulomb kernel cut off across the vacuum. The PAW files are O, Zr_sv, Si_GW, C and H. Each energy is the difference of two self-consistent total energies, with and without the hole (ΔSCF). The hole is spherical and has no spin, and the rest of the core is frozen. The runs have no spin. The electron leaves the slab. Our own classical correction turns the thin slab, with a hole in every cell, into a thick solid with one hole. It treats the hole as a charge in a layered dielectric (after Komsa and Pasquarello, Phys. Rev. Lett. 110, 095505, 2013), whose permittivity is the slab's own answer to a field in r²SCAN. With a hole the bands' fillings are held, with few or no empty bands, so VASP's warnings of too few bands and of their order are expected. The energy is minimised until a step gains under 3 meV, or for at most 16 steps (twice, if those still gain over 30), in PBEsol from the ground state's orbitals, and then in each other functional from the last one's. That aims at the state which grows out of the ground state, though where the hole pulls an empty level down, electrons can drift into it. Charges are Bader's, from critic2, and count the hole's own. They're only a rough guide to a shift, since a hole makes its atom's basin swell, and the border between two atoms of one element moves easily. So a species' gain of Bader electrons overstates what the hole draws from the slab, most of all where its atom is bonded to the surface. A bond here is a distance within about 0.4 Å of the sum of two covalent radii. For H that is 0.3 Å, so a line's fragment may be named without an H that bridges to the surface.", "scale": "The calculation gives only differences, so each functional is made to match one measured line of each element, which no shift depends on: Si 2p3/2 at 107.1 eV in SiH4 gas (our estimate from the 107.3 eV that Ozaki et al., 2016 give for Si 2p, which we take for the doublet's centre); O 1s at 539.9 eV in H2O gas (as given by Ozaki et al., 2016); C 1s at 290.84 eV in CH4 gas (as given by Wang and Chong, 2025); Zr 3d5/2 at 178.8 eV from the Fermi level in zirconium (as given by the X-Ray Data Booklet), with HSE06 made to match r²SCAN on ZrCl4 gas instead. ", "known_errors": "Our lab check was on OH, water and small molecules on oxides, half of them on TiO₂. r²SCAN missed 14 measured shifts between two lines of one element in one sample by 0.30 eV on average, or 11% of their mean size (HSE06 by 0.31 eV and PBEsol by 0.29 eV), and by 1.1 at most, and had the right sign in 14 of the 14 of 0.2 eV or more. It missed 4 distances between lines of unlike elements by 0.34 eV on average, or 0.16% (HSE06 by 0.26 eV and PBEsol by 0.53 eV), and by 0.5 at most. That met our own marks. It had no case like this one, with such a species on this sort of substrate, so these values' errors may be larger. A transition metal's own line in a compound is less sure: r²SCAN missed 6 measured shifts of Ti, Cr, Fe and Co between gases by 0.45 eV on average, or 18% (HSE06 by 0.30 eV). The scale of Zr is set in a metallic crystal, and carries over to other materials less well. On such scales r²SCAN's binding energies of gases were off from measurements by -0.1 to +0.1 eV for Sn, -1.2 to -0.3 eV for Ti, -1.1 to -0.3 eV for Cr, +0.3 to +0.4 eV for Fe and +0.2 to +0.9 eV for Co (at most 0.3%), and no other element was tested. A distance between such a line and another element's has that error too, and shifts between like compounds should be surer. On the molecules by which we chose the PAW files, r²SCAN's shifts differed on average from those of all-electron PySCF, whose whole core relaxes, by 0.18 eV for Si (7%; 6 molecules; 0.11 eV in the final-state part alone), 0.03 eV for O (2%; 8 molecules; 0.05 eV in the final-state part alone), 0.05 eV for C (1%; 10 molecules; 0.03 eV in the final-state part alone) and 0.05 eV for Zr (2%; 4 molecules; 0.05 eV in the final-state part alone). In tests on a few insulators and semiconductors, a line moved by 0.03 eV on average and 0.16 at most with the holes twice as far apart, at the same coverage (21 holes, in PBEsol); by 0.03 eV on average and 0.10 at most with a thicker slab (9 holes, in PBEsol); by 0.01 eV on average and 0.08 at most with a finer k-mesh (15 holes, in PBEsol); by 0.03 eV on average and 0.13 at most with a cutoff of 600 eV and exact projectors (9 holes, in r²SCAN). Between our thin slabs of one compound, the distance of the substrate's own lines from each other varies by up to about 0.4 eV (0.7 in SrTiO₃). No shift of a surface species from a free molecule was checked against measurements, and such a one also has the error of the face's vacuum level. The lines are for this coverage, and include the field of the species in the other cells. In three PBEsol tests outside metals, a quarter of the coverage moved a line by 0.14 to 0.37 eV, or 14 to 27% of the species' change to the vacuum level. A line also depends on its structure: bonds 0.02 Å shorter moved one molecule's Hf 4f by 0.22 eV.", "substrate": {"about": "Its own lines are of a hole on one atom near the clean slab's middle, which is only 4 Å under its outermost atoms, moved by their initial-state shifts to the mean of that element's atoms there.", "binding_energy_eV": {"Zr 3d5/2": {"r²SCAN": 186.73, "HSE06": 186.76, "PBEsol": 186.43}, "O 1s": {"r²SCAN": 535.15, "HSE06": 535.18, "PBEsol": 535.34}}, "standard_deviation_of_those_atoms'_levels_in_r²SCAN_eV": {"Zr": 0.09, "O": 0.29}, "electronic_permittivity_in_the_slab's_middle_in_r²SCAN": 4.9, "change_of_the_vacuum_level_from_the_clean_face's_in_r²SCAN_eV": -0.6}, "lines": [{"line": "Si 2p3/2", "atom": "Si1", "which_is": "Si in C3H9Si, bonded to 3 C, and to O of the surface", "atoms_like_it_with_itself": 1, "bond_lengths_ang": {"C": [1.86, 1.87, 1.87], "surface O": [1.65]}, "height_over_the_clean_face's_outermost_heavy_atom_ang": 1.7, "binding_energy_eV": {"r²SCAN": 106.01, "HSE06": 106.07, "PBEsol": 105.95}, "shifts": [{"from": "free SiMe3(OMe)'s Si bonded to O and 3 C", "eV": {"r²SCAN": -0.3, "HSE06": -0.27, "PBEsol": -0.35}, "initial-state_part_in_r²SCAN_eV": 0.84, "final-state_part_in_r²SCAN_eV": -1.14}], "in_r²SCAN": {"bader_charge_without_and_with_the_hole_e": [2.9, 2.25], "species'_gain_of_bader_electrons_with_the_hole": 0.25, "correction_for_the_hole's_images_already_included_eV": 2.65}}, {"line": "O 1s", "atom": "O2", "which_is": "O in CH3O, bonded to C, and to 2 Zr of the surface", "atoms_like_it_with_itself": 1, "bond_lengths_ang": {"C": [1.41], "surface Zr": [2.14, 2.44]}, "height_over_the_clean_face's_outermost_heavy_atom_ang": 0.2, "binding_energy_eV": {"r²SCAN": 535.97, "HSE06": 535.96, "PBEsol": 536.13}, "shifts": [{"from": "the substrate's own line", "eV": {"r²SCAN": 0.82, "HSE06": 0.78, "PBEsol": 0.79}, "initial-state_part_in_r²SCAN_eV": 0.03, "final-state_part_in_r²SCAN_eV": 0.79}, {"from": "free SiMe3(OMe)'s O bonded to C and Si", "eV": {"r²SCAN": -1.61, "HSE06": -1.59, "PBEsol": -1.55}, "initial-state_part_in_r²SCAN_eV": 0.43, "final-state_part_in_r²SCAN_eV": -2.04}], "in_r²SCAN": {"bader_charge_without_and_with_the_hole_e": [-1.25, -0.75], "species'_gain_of_bader_electrons_with_the_hole": 0.27, "correction_for_the_hole's_images_already_included_eV": 2.37}}, {"line": "C 1s", "atom": "C3", "which_is": "C in CH3O, bonded to 3 H and O", "atoms_like_it_with_itself": 1, "bond_lengths_ang": {"H": [1.09, 1.1, 1.1], "O": [1.41]}, "height_over_the_clean_face's_outermost_heavy_atom_ang": 1.4, "binding_energy_eV": {"r²SCAN": 291.09, "HSE06": 291.11, "PBEsol": 291.02}, "shifts": [{"from": "free SiMe3(OMe)'s C bonded to 3 H and O", "eV": {"r²SCAN": -1.05, "HSE06": -1.03, "PBEsol": -1.05}, "initial-state_part_in_r²SCAN_eV": 0.39, "final-state_part_in_r²SCAN_eV": -1.44}], "in_r²SCAN": {"bader_charge_without_and_with_the_hole_e": [0.5, -0.55], "species'_gain_of_bader_electrons_with_the_hole": 0.18, "correction_for_the_hole's_images_already_included_eV": 2.53}}, {"line": "C 1s", "atom": "C4", "which_is": "C in C3H9Si, bonded to 3 H and Si", "atoms_like_it_with_itself": 3, "bond_lengths_ang": {"H": [1.09, 1.09, 1.09], "Si": [1.87]}, "height_over_the_clean_face's_outermost_heavy_atom_ang": 2.3, "binding_energy_eV": {"r²SCAN": 289.56, "HSE06": 289.62, "PBEsol": 289.56}, "shifts": [{"from": "free SiMe3(OMe)'s C bonded to 3 H and Si", "eV": {"r²SCAN": -0.25, "HSE06": -0.22, "PBEsol": -0.31}, "initial-state_part_in_r²SCAN_eV": 0.81, "final-state_part_in_r²SCAN_eV": -1.06}], "in_r²SCAN": {"bader_charge_without_and_with_the_hole_e": [-0.71, -1.4], "species'_gain_of_bader_electrons_with_the_hole": 0.09, "range_of_the_like_atoms'_initial-state_shifts_from_this_one_eV": [-0.11, 0.06], "correction_for_the_hole's_images_already_included_eV": 2.73}}, {"line": "Zr 3d5/2", "atom": "Zr5", "which_is": "surface Zr bonded to 7 O, and to O of the species", "atoms_like_it_with_itself": 1, "bond_lengths_ang": {"O": "1.97 to 2.41", "species O": [2.44]}, "height_over_the_clean_face's_outermost_heavy_atom_ang": -1.4, "binding_energy_eV": {"r²SCAN": 186.44, "HSE06": 186.45, "PBEsol": 186.14}, "shifts": [{"from": "the substrate's own line", "eV": {"r²SCAN": -0.29, "HSE06": -0.31, "PBEsol": -0.29}, "initial-state_part_in_r²SCAN_eV": -0.35, "final-state_part_in_r²SCAN_eV": 0.06}], "in_r²SCAN": {"bader_charge_without_and_with_the_hole_e": [2.63, 2.67], "correction_for_the_hole's_images_already_included_eV": 2.21}}, {"line": "O 1s", "atom": "O6", "which_is": "surface O bonded to 2 Zr, and to Si of the species", "atoms_like_it_with_itself": 1, "bond_lengths_ang": {"Zr": [2.16, 2.21], "species Si": [1.65]}, "height_over_the_clean_face's_outermost_heavy_atom_ang": 0.1, "binding_energy_eV": {"r²SCAN": 535.92, "HSE06": 535.94, "PBEsol": 536.02}, "shifts": [{"from": "the substrate's own line", "eV": {"r²SCAN": 0.77, "HSE06": 0.76, "PBEsol": 0.68}, "initial-state_part_in_r²SCAN_eV": 0.04, "final-state_part_in_r²SCAN_eV": 0.73}], "in_r²SCAN": {"bader_charge_without_and_with_the_hole_e": [-1.51, -0.89], "correction_for_the_hole's_images_already_included_eV": 2.41}}, {"line": "Zr 3d5/2", "atom": "Zr7", "which_is": "surface Zr bonded to 6 O, and to O of the species", "atoms_like_it_with_itself": 1, "bond_lengths_ang": {"O": [2.04, 2.15, 2.16, 2.21, 2.25, 2.28], "species O": [2.14]}, "height_over_the_clean_face's_outermost_heavy_atom_ang": -1.4, "binding_energy_eV": {"r²SCAN": 186.75, "HSE06": 186.78, "PBEsol": 186.44}, "shifts": [{"from": "the substrate's own line", "eV": {"r²SCAN": 0.02, "HSE06": 0.02, "PBEsol": 0.01}, "initial-state_part_in_r²SCAN_eV": -0.04, "final-state_part_in_r²SCAN_eV": 0.06}], "in_r²SCAN": {"bader_charge_without_and_with_the_hole_e": [2.65, 2.69], "correction_for_the_hole's_images_already_included_eV": 2.21}}], "agreement_of_the_functionals": {"shifts_whose_sign_they_agree_on": 7, "shifts_whose_sign_they_disagree_on": 0, "other_shifts_within_0.1_eV_of_zero_in_one_or_more": 1, "their_mean_span": "0.05 eV, or 8% of the shifts' mean size"}, "clean_face's_top_atoms'_binding_energies_in_r²SCAN_eV": ["O bonded to 2 Zr, 0.0 Å deep: 534.21", "Zr bonded to 6 O, 1.4 Å deep: 186.75", "O bonded to 3 Zr, 0.4 Å deep: 534.88", "Zr bonded to 7 O, 1.4 Å deep: 186.50", "O bonded to 4 Zr, 2.1 Å deep: 535.05", "O bonded to 3 Zr, 0.9 Å deep: 534.73", "O bonded to 3 Zr, 2.5 Å deep: 534.99"], "structure": {"about": "In Å, with z along the outward normal. The atoms with lines are numbered, and the rest of the species and the slab's nearest atoms follow.", "cell_ang": [[11.97, 0.0, 0.0], [-4.981, 11.115, 0.0], [0.0, 0.0, 23.0]], "atoms": ["Si1 0.00 0.00 0.00", "O2 -4.46 1.00 -1.56", "C3 -5.08 1.05 -0.30", "C4 0.10 -1.78 0.56", "Zr5 -4.77 2.88 -3.10", "O6 -0.11 0.06 -1.65", "Zr7 -4.83 -0.46 -3.08", "H 0.99 -2.26 0.15", "H -0.77 -2.35 0.22", "H 0.15 -1.86 1.65", "C 1.49 0.95 0.58", "H 1.47 1.98 0.23", "H 1.55 0.97 1.67", "H 2.41 0.49 0.20", "C -1.58 0.80 0.60", "H -1.62 0.85 1.69", "H -2.46 0.23 0.28", "H -1.69 1.83 0.24", "H -4.96 0.10 0.23", "H -6.15 1.27 -0.39", "H -4.64 1.85 0.31", "O -5.92 3.67 -1.71", "O -6.73 -0.93 -2.52", "O -6.13 1.36 -3.49", "O -2.81 2.91 -2.23", "O -3.52 1.03 -3.92", "O -4.40 -2.50 -3.64", "Zr 0.98 -0.82 -3.30", "O -5.22 -0.63 -5.25", "Zr -1.85 0.98 -2.64", "O -2.78 -0.99 -2.32", "O -6.39 4.06 -4.24", "O -3.73 4.86 -3.66", "O -4.41 2.99 -5.47", "O -0.79 0.21 -4.17", "O -0.41 2.62 -2.60", "O -0.28 -2.41 -2.89", "O 2.74 -0.86 -2.20", "O 1.91 1.16 -3.70", "Zr -7.37 4.68 -2.65", "Zr -8.00 0.76 -2.97", "O -8.62 2.76 -2.29", "Zr -3.94 1.00 -6.02", "Zr -4.09 -2.46 -5.75", "Zr -1.66 4.44 -2.91"]}, "run_times": ["the ground state of a slab in VASP, in PBEsol and then r²SCAN and then HSE06, with its answer to a field (126 atoms): 2,214 s on 16 vCPUs (AMD EPYC).", "a core hole of a slab in VASP, in PBEsol and then r²SCAN and then HSE06, 7 runs (126 atoms): 1,420 to 2,708 s each on 16 vCPUs (AMD EPYC, Intel Xeon)."]}